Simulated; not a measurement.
{"formula": "In2Te3", "space_group": "Imm2", "property": "a calculation that gave no result", "of": "the electronic and static permittivities, Born charges and optical vibrations at Γ", "method": {"name": "the dielectric response, starting from the crystal as relaxed in HSE06+D3", "program": "our DFT code", "in_general": "Perturbation theory gives the electronic permittivity and Born charges, without dispersion corrections. Where it can't take the ground state's functional, the crystal is relaxed in another. Harmonic vibrations give the ions' part. Against measurements, r²SCAN's electronic permittivity was typically 5% off (HSE06's 2%), at worst 31% high or 66% low, and the top frequency 3%. Across 120 crystals, r²SCAN's static permittivity was typically 4% off below 20, and 21% above. Our DFT code gives the electrons' response and force constants. A repeat uses VASP. Our own scripts take slopes where VASP gives only forces or Berry phases, impose symmetry and sum rules, find the modes, and apply Gonze and Lee's formulas.", "caveats": ["The real crystal is zinc blende with a third of its In sites empty, at random or in a large superstructure. This is a small ordered model of it, in Imm2."]}, "notes": ["Its times may leave out other runs that it had begun."], "structure": {"cell": {"a": 4.31, "b": 12.971, "c": 6.07}, "sites": [["In", "4d", 0, 0.1598, 0], ["Te", "2a", 0, 0, 0.2882], ["Te", "4d", 0, 0.3533, 0.202]], "relaxed_in": "HSE06+D3", "starting_structure": "a calculated one from the Materials Project"}, "notes_on_the_results": {"notes": ["It was stopped before it finished."]}, "run_times": {"this_calculation": ["Our DFT code, HSE06+D3 DFPT Γ-point phonons with their ground state (5 atoms, 72 k-points): 13 min on 16 vCPUs (Intel Xeon).", "Our DFT code, r²SCAN DFPT Γ-point phonons with their ground state, 2 runs (5 atoms): 55 s (72 k-points) and 94 s (240 k-points) on 16 vCPUs.", "Our DFT code, HSE06 single point (5 atoms, 48 k-points): 37 s on 16 vCPUs (AMD EPYC).", "Our DFT code, HSE06 DFPT permittivity and Born charges with their ground state (5 atoms, 48 k-points): 16 min on 16 vCPUs (Intel Xeon).", "Our DFT code, HSE06 DFPT permittivity and Born charges with their ground state, unfinished (5 atoms, 243 k-points): 5.0 h on 16 vCPUs (Intel Xeon).", "Together these used 89 vCPU-hours."]}}